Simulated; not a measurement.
{"formula": "Ba2InNbO6", "space_group": "Fm-3m", "property": "surface energy and band edges", "of": {"face": "(1 0 0)", "terminations": ["InNbO4, with O at 1.99 Å beneath it as cut", "O, with 2 Ba at 0.09 Å beneath it as cut"]}, "method": {"name": "r²SCAN on a slab, with HSE06 for the band edges that are marked so", "program": "dft", "known_error": "In our tests on ten faces, ionisation energies were on average 0.4 eV off in HSE06 and 0.8 in r²SCAN, and up to 1.1 and 1.7 too low (MgO), and seven faces' affinities 0.3 and 0.4 eV off on average, and up to 0.9 and 1.2; the surface energy is untested."}, "notes": ["The band edges are the crystal's own, and leave out the face's states in the gap, which either side may hold.", "The cut breaks 23.2 Ba–O (2.94 Å), 2.9 In–O (2.16 Å) and 2.9 Nb–O (1.99 Å) bonds per nm², for the two new faces together.", "The slab's two sides differ, so its energy and stress are their means, and any pair of numbers is in the order of the terminations.", "The slab is bare and stoichiometric. A learned potential (PET-OMat) chose its cut and starting positions, from which r²SCAN relaxed it, with its middle held. A reconstruction may have been missed.", "The remaining notes are on the crystal's structure and ground state.", "In a wide-gap oxide of Ti, V, Nb, Ta, Mo or W, the gap in r²SCAN is typically 0 to 15% below the measured edge of absorption, by our tests."], "caution": "Some of these results are doubtful; see the notes after them.", "values": {"mean_surface_energy_J_per_m2": 1.15, "ionisation_energy_eV": [6.22, 4.21], "electron_affinity_eV": [2.17, 0.16], "ionisation_energy_hse06_eV": [6.86, 4.89], "electron_affinity_hse06_eV": [1.74, -0.23], "filled_surface_states_above_valence_top_eV": 0.61, "empty_surface_states_below_conduction_bottom_eV": 0.64, "mean_tensile_surface_stress_averaged_over_directions_N_per_m": 2.1, "outer_atoms_move_out_from_slab_middle_A": [{"In": -0.01, "Nb": -0.14, "O": -0.02}, {"O": 0.0}]}, "structure": {"cell": {"a": 8.307}, "sites": [["Ba", "8c", 0.25, 0.25, 0.25], ["In", "4a", 0, 0, 0], ["Nb", "4b", 0.5, 0.5, 0.5], ["O", "24e", 0.2603, 0, 0]], "relaxed_in": "r²SCAN", "starting_structure": "a calculated one from the Materials Project", "slab": {"atoms": 50, "thickness_A": 20.8, "surface_cell": {"a": 5.87, "b": 5.87, "gamma": 90.0}}}, "ground_state": {"method": "r²SCAN", "program": "dft", "energy_above_hull_meV_per_atom": 0, "magnetic_order": "none"}, "notes_on_the_results": {"notes": ["The lowest of the face's empty states lies only 0.80 eV under the lower of the two vacuum levels. If it's on that side, it may reach well outside the face."]}, "run_times": {"this_property": ["The learned potential PET-OMat, first guess at the structure, which DFT may not use (10 atoms): 11 s on 4 vCPUs (AMD EPYC).", "The learned potential PET-OMat, screening and relaxations of candidate slabs, 3 runs (at most 128 atoms): from 1.7 min (1 face) to 6.3 min (8 faces) on 16 vCPUs (AMD EPYC), summing to 9.8 min.", "r²SCAN single point, 9 runs: from 9 s (10 atoms, 108 k-points) to 72 s (40 atoms, 6 k-points, cell with vacuum) on 4 vCPUs, summing to 5.1 min.", "r²SCAN single point, 4 runs (cell with vacuum): from 17 s (60 atoms, 6 k-points) to 64 s (100 atoms, 8 k-points) on 16 vCPUs (AMD EPYC), summing to 2.2 min.", "r²SCAN relaxation in a fixed cell, 6 runs (cell with vacuum): from 15 s (30 atoms, 9 k-points, 5 steps) to 58 s (100 atoms, 6 k-points, 7 steps) on 16 vCPUs (AMD EPYC), summing to 3.1 min.", "r²SCAN single point with band energies, 3 runs (cell with vacuum): from 30 s (50 atoms, 16 k-points, bands at 17 k-points) to 1.7 min (100 atoms, 8 k-points, bands at 18 k-points) on 16 vCPUs (AMD EPYC), summing to 3.2 min.", "r²SCAN single point with band energies (10 atoms, 4×4×4 k-mesh, bands at 1 k-point): 6 s on 4 vCPUs (AMD EPYC).", "HSE06 single point (10 atoms, 4×4×4 k-mesh): 7 s on 16 vCPUs (AMD EPYC).", "HSE06 single point, 3 runs (cell with vacuum): from 2.1 min (30 atoms, 9 k-points) to 26 min (60 atoms, 6 k-points) on 16 vCPUs (AMD EPYC), summing to 36 min.", "Together these used 15 vCPU-hours.", "These runs were for 3 cuts of its faces together."]}}